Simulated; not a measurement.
{"formula": "RbHgIrCl6", "space_group": "P312", "property": "spin–orbit splittings at the band edges", "method": {"name": "r²SCAN with spin–orbit coupling", "program": "dft", "known_error": "In our tests on 11 semiconductors with no atom heavier than tellurium, r²SCAN's split-off energies were typically 5% under the measured ones (in Carrier and Wei, arXiv:cond-mat/0403409), while its gaps are usually too narrow, and its spin splittings have had only one test against measurement (Sakano et al., arXiv:1205.3005)."}, "notes": ["The bands, and so the gap, were made self-consistent with spin–orbit coupling, with no atom moved.", "Coordinates of k are in the reciprocal axes of the conventional cell.", "The remaining notes are on the crystal's structure and ground state.", "In our tests on compounds of Rh, Ir, Pd, Pt or Au with oxygen or a halogen, the gap in r²SCAN+rVV10 was typically 30 to 50% narrower than HSE06's, which may itself be too wide.", "With spin–orbit coupling a gap in r²SCAN+rVV10 is usually too narrow, so it needn't be nearer the real one than the gap without."], "values": {"r²SCAN_gap_without_the_coupling_eV": 2.44, "r²SCAN_gap_with_the_coupling_eV": 2.2, "valence_top_at": "near k = (0.67, −0.33, 0.33)", "conduction_bottom_at": "near k = (0.02, 0, 0)", "valence_spin_splitting_meV": 150, "conduction_spin_splitting_meV": 7, "conduction_spin_splitting_coefficient_α_eV_Å": 0.15}, "structure": {"cell": {"a": 6.619, "c": 6.986}, "sites": [["Rb", "1a", 0, 0, 0], ["Hg", "1d", "1/3", "2/3", 0.5], ["Ir", "1f", "2/3", "1/3", 0.5], ["Cl", "6l", 0.383, 0.0401, 0.6942]], "relaxed_in": "r²SCAN+rVV10", "starting_structure": "a calculated one from the Alexandria database"}, "ground_state": {"method": "r²SCAN+rVV10", "program": "dft", "energy_above_hull_meV_per_atom": 29, "magnetic_order": "none"}, "notes_on_the_results": {"notes": ["Without the coupling, the valence edge at L has three levels within 544 meV. With it, the second pair of levels there lies 447 meV lower than the first, and the third 842 meV lower. The closest fit to one threefold level has a split-off energy of 530 meV, with the reverse of the coupling's sign in p orbitals. That doesn't count as a value, since levels so far apart may be unrelated, and fit by chance.", "Without the coupling, the conduction edge isn't a threefold level that lies clear of the other bands, so it gets no split-off energy.", "Spins at the valence edge: the band's two branches lie 149 meV apart, with their spins along [0 0 1]. The edge is a valley away from the k-points at which time reversal makes them meet, so it has no linear coefficient. Of such points the band comes nearest to the edge at L, 54 meV lower, near which its branches part by 2αk, with α of 0.31 eV Å across [0 0 1] and next to nothing along it.", "Spins at the conduction edge: the band's two branches lie 7.1 meV apart. The edge lies 0.023 Å⁻¹ from Γ, where time reversal makes them meet, and 1.8 meV lower than the band there. Near Γ they part by 2αk, with a linear coefficient α of 0.15 eV Å across [0 0 1] and next to nothing along it. The spins point towards the point or away from it, in a radial pattern, one way where k lies along [0 0 1] and the other way where it lies across that. Their component along any one axis makes up at most 50% of their squared length, with each direction of k weighted by its splitting squared. Rashba's pattern makes up 0% of the spins' squared length, with the same weights."]}, "run_times": {"this_property": ["r²SCAN single point, 2 runs (9 atoms): 15 s (4×4×4 k-mesh) and 19 s (192 k-points) on 4 vCPUs (Intel Xeon).", "r²SCAN single point with band energies, 2 runs (9 atoms, 4×4×4 k-mesh): 15 s (bands at 54 k-points) and 39 s (bands at 39 k-points) on 4 vCPUs.", "r²SCAN+SOC single point with band energies (9 atoms, 4×4×4 k-mesh, with a search for the band edges over many further k-points): 16 s on 16 vCPUs (AMD EPYC).", "Together these used 10 vCPU-minutes."]}}